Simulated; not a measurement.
{"formula": "Rb3KAu2H6", "space_group": "P-3m1", "property": "band gap", "method": {"name": "HSE06, without phonons or spin–orbit coupling, but for the values that name the coupling", "program": "dft", "known_error": "In our tests on 150 semiconductors to which it gave 1 to 4 eV, HSE06 missed the measured gap by 0.3 eV on average, and was up to about 1 eV too narrow in ionic ones."}, "notes": ["HSE06's band edges were sought on its k-mesh, at points where the ground state's bands lie at or near their edges, and where its own levels pointed to a narrower gap. So a place that symmetry doesn't fix is usually taken from those bands, and is only rough.", "The change that spin–orbit coupling makes to the gap is from HSE06 made self-consistent with it.", "Coordinates of k are in the reciprocal axes of the conventional cell."], "structure": {"cell": {"a": 6.435, "c": 7.525}, "sites": [["Rb", "1a", 0, 0, 0], ["Rb", "2d", "1/3", "2/3", 0.2766], ["K", "1b", 0, 0, 0.5], ["Au", "2d", "1/3", "2/3", 0.7378], ["H", "6i", 0.1796, 0.8204, 0.736]], "relaxed_in": "r²SCAN", "starting_structure": "a calculated one from the Alexandria database"}, "values": {"band_gap_eV": 2.84, "gap_type": "indirect, but nearly direct", "valence_top_at": "Γ", "conduction_bottom_at": "near k = (0, 0, 0.21)", "least_direct_gap_eV": 2.85, "least_direct_gap_at": "Γ", "band_gap_with_spin_orbit_eV": 2.79, "gap_type_with_spin_orbit": "direct, or nearly so", "least_direct_gap_with_spin_orbit_eV": 2.79}, "ground_state": {"method": "r²SCAN", "program": "dft", "energy_above_hull_meV_per_atom": 46, "band_gap_eV": 2.21, "band_gap_with_spin_orbit_eV": 2.14, "magnetic_order": "none"}, "notes_on_the_results": {"notes": ["At their nearest, the two edges' k-points lie 0.18 Å⁻¹ apart."]}, "run_times": {"this_property": ["HSE06 single point with band energies, 2 runs (12 atoms): 4 s (18 k-points, bands at 1 k-point) and 7 s (36 k-points, bands at 4 k-points) on 16 vCPUs (AMD EPYC).", "HSE06+SOC single point with band energies (12 atoms, 18 k-points, bands at 1 k-point): 17 s on 16 vCPUs (AMD EPYC).", "Together these used 7.5 vCPU-minutes."]}}